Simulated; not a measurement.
{"material": "amorphous Ta₆₃Ti₃₇ oxide", "family": "optical oxide films and glasses", "design": {"base": "Ta", "second": "Ti", "second_percent": 37, "third": null, "third_percent": 0, "fourth": null, "fourth_percent": 0}, "nominal_atomic_percent": {"O": 69.83, "Ta": 19.0, "Ti": 11.16}, "method": "One cell of this glass, which learned potentials quenched from the melt and DFT then relaxed. One cell's values scatter about the glass's. Springs kept the hot anions from pairing. So fast a quench leaves more disorder than a real glass has, and the composition may really crystallise or unmix. VASP then calculated the cells in r²SCAN+rVV10 at one k-point, without spin. A cell counts as relaxed if no force is over 0.15 eV/Å. A learned potential proposes how the ions follow a strain or a field, and directions in which it slides are pinned. That can leave one cell's modulus a fifth too high. The moduli are Voigt's averages, an upper bound. Neighbours are counted within 1.32 times the cation's usual distance to its three nearest anions, and their means are over the cations. The mean bond length averages each kind of bond's median. The formation energy is from the elements' crystals and molecules, whose runs had their own cutoff and k-meshes, with no correction. The electrons' responses are plain r²SCAN's. The spectrum is of independent electrons on a finer mesh, with the empty bands raised by HSE06's shift. Tauc's line is fitted where α is 30,000 to 200,000 per cm, and no gap is given where it ends well below the cells' lowest transitions. The index is at 633 nm, from ε∞ in a finite field, with that spectrum's dispersion.", "check_against_measurements": {"summary": "Against measurements on dense films and bulk glasses of oxides and oxynitrides, this method's mean error, and its root-mean-square error in a change, were: density 1% low and 5% (45 cases); Young's modulus 18% low and 21% (29 cases); index 1% high and 3% (34 cases); dielectric constant κ 3% low and 37% (76 cases); Tauc gap 13% low and 23% (31 cases, and 1 with no value). Over amorphous materials of all sorts, they were 1% high and 2% for 50 bond lengths, and 1% high and 13% for 53 coordination numbers. No formation energy or thermal conductivity was compared.", "properties": {"density": {"bar": "met", "least_change_taken_as_resolved": "12%"}, "Young's modulus": {"bar": "missed, with an error in a change of 21% (23% among films), against a bar of 11% and 64% for predicting no change", "least_change_taken_as_resolved": "26%"}, "refractive index": {"bar": "missed, with an error in a change of 4.1% among films, against a bar of 3.5% and 19% for predicting no change", "least_change_taken_as_resolved": "7%"}, "dielectric constant κ": {"bar": "missed, with an error in a change of 37% (45% among films), against a bar of 15% and 90% for predicting no change", "least_change_taken_as_resolved": "57%"}, "Tauc gap": {"bar": "missed, with an error in a change of 23%, against a bar of 9% and 39% for predicting no change", "least_change_taken_as_resolved": "26%"}, "mean bond length": {"bar": "missed, with an error in a change of 2.7% among films, against a bar of 2% and 22% for predicting no change", "least_change_taken_as_resolved": "4%"}, "mean coordination number": {"bar": "missed, with an error in a change of 13% (15% among films), against a bar of 10% and 69% for predicting no change", "least_change_taken_as_resolved": "17%"}}}, "atoms_in_the_cell": {"O": 67, "Ta": 18, "Ti": 11}, "density_g_per_cm3": 6.817, "youngs_modulus_gpa": 131.73, "mean_coordination": 5.724, "mean_bond_length_angstrom": 1.949, "formation_energy_ev_per_atom": -3.131, "static_dielectric_constant": 24.741, "refractive_index": 2.288, "tauc_gap_ev": 4.201, "bulk_modulus_gpa": 110.042, "shear_modulus_gpa": 50.646, "electronic_dielectric_constant": 4.973, "hse06_gap_between_levels_at_gamma_ev": 4.306, "failures": [], "structure_from_the_learned_potential": {"cubic_cell_side_angstrom": 10.659, "positions_angstrom": {"O": [[0.963, 0.224, 3.065], [4.257, 3.205, 7.518], [9.605, 4.821, 5.645], [5.319, 10.401, 0.666], [2.342, 9.61, 4.527], [10.43, 5.435, 8.849], [6.948, 8.334, 4.432], [5.269, 6.112, 7.064], [5.044, 0.968, 5.744], [8.467, 2.171, 6.096], [8.401, 6.119, 10.033], [9.555, 7.227, 4.077], [7.496, 0.415, 4.136], [9.944, 2.706, 9.001], [7.463, 5.987, 5.501], [9.523, 0.097, 7.856], [6.874, 9.676, 9.241], [3.568, 7.935, 2.826], [6.562, 1.689, 1.526], [2.06, 2.098, 8.846], [1.166, 9.068, 0.766], [4.835, 8.714, 5.777], [0.323, 1.133, 0.753], [6.478, 4.492, 1.958], [7.873, 3.29, 3.941], [5.876, 5.193, 9.705], [3.655, 3.922, 9.972], [1.076, 7.542, 9.171], [5.835, 1.752, 9.304], [1.073, 3.702, 0.7], [0.526, 1.925, 6.531], [8.131, 3.74, 0.209], [1.694, 10.271, 6.709], [8.6, 0.545, 10.594], [5.204, 10.157, 3.252], [2.968, 5.852, 8.39], [2.545, 2.002, 5.231], [0.393, 6.999, 6.515], [5.958, 3.765, 5.624], [1.055, 5.071, 3.856], [0.075, 6.453, 0.944], [8.636, 7.718, 7.224], [0.172, 2.396, 4.183], [5.616, 6.967, 1.061], [3.265, 5.207, 2.075], [3.186, 4.341, 4.842], [2.737, 7.088, 5.456], [7.874, 4.216, 7.813], [1.284, 7.313, 3.028], [2.251, 2.539, 2.534], [9.153, 1.674, 2.463], [1.357, 4.448, 6.8], [3.282, 10.283, 1.886], [9.776, 4.157, 2.301], [4.869, 6.171, 4.116], [8.339, 6.559, 2.043], [9.982, 0.023, 5.062], [7.176, 9.955, 6.626], [3.068, 8.498, 7.954], [3.891, 1.966, 0.673], [9.371, 8.739, 9.811], [3.513, 0.099, 9.33], [4.767, 2.292, 3.476], [9.508, 9.307, 1.989], [3.697, 8.414, 0.077], [6.867, 8.86, 1.804], [0.836, 10.391, 9.387]], "Ta": [[8.331, 9.385, 8.033], [10.297, 5.996, 2.686], [1.165, 0.518, 5.118], [6.126, 10.201, 5.057], [7.871, 3.935, 5.884], [4.406, 2.75, 5.3], [7.81, 3.068, 2.046], [2.827, 6.167, 3.757], [2.88, 3.683, 1.065], [0.4, 1.364, 8.302], [6.888, 5.707, 0.569], [1.868, 9.272, 2.557], [2.387, 9.188, 9.577], [6.726, 0.545, 10.365], [4.874, 8.689, 1.592], [4.519, 4.887, 8.371], [5.822, 6.944, 5.432], [0.381, 2.394, 2.111]], "Ti": [[1.371, 3.622, 5.249], [9.4, 6.662, 5.834], [2.951, 8.765, 6.163], [8.174, 8.305, 2.806], [10.144, 7.052, 9.988], [10.088, 10.153, 0.431], [1.213, 6.016, 7.797], [4.713, 1.017, 2.16], [3.821, 1.882, 9.334], [8.978, 1.431, 4.476], [8.966, 4.238, 9.232]]}}, "structure_relaxed_by_dft": {"cubic_cell_side_angstrom": 10.575, "positions_angstrom": {"O": [[0.969, 0.311, 3.019], [4.199, 3.163, 7.435], [9.584, 4.756, 5.65], [5.222, 10.327, 0.646], [2.209, 9.494, 4.502], [10.359, 5.414, 8.735], [6.895, 8.276, 4.37], [5.261, 6.1, 7.01], [4.978, 0.959, 5.733], [8.362, 2.108, 6.093], [8.349, 6.067, 9.962], [9.471, 7.181, 4.062], [7.428, 0.376, 4.042], [9.84, 2.685, 8.935], [7.44, 5.915, 5.408], [9.434, 0.075, 7.794], [6.771, 9.547, 9.187], [3.492, 7.891, 2.817], [6.49, 1.658, 1.491], [2.023, 2.084, 8.786], [1.17, 8.957, 0.727], [4.781, 8.647, 5.701], [0.338, 1.141, 0.688], [6.436, 4.449, 2.005], [7.841, 3.236, 3.936], [5.831, 5.201, 9.674], [3.677, 3.854, 9.857], [1.089, 7.494, 9.101], [5.83, 1.76, 9.186], [1.041, 3.686, 0.69], [0.502, 1.972, 6.479], [8.068, 3.707, 0.221], [1.685, 10.238, 6.701], [8.534, 0.515, 10.503], [5.122, 10.067, 3.221], [2.999, 5.839, 8.392], [2.518, 1.988, 5.182], [0.418, 7.018, 6.463], [5.909, 3.77, 5.602], [1.04, 5.019, 3.834], [0.106, 6.342, 0.917], [8.526, 7.595, 7.203], [0.141, 2.376, 4.159], [5.594, 6.922, 1.161], [3.229, 5.199, 2.017], [3.155, 4.309, 4.782], [2.721, 6.999, 5.434], [7.764, 4.21, 7.774], [1.239, 7.243, 3.007], [2.287, 2.516, 2.494], [9.086, 1.61, 2.426], [1.413, 4.446, 6.782], [3.207, 10.21, 1.862], [9.685, 4.098, 2.303], [4.85, 6.105, 4.041], [8.284, 6.541, 2.025], [9.881, 10.561, 5.04], [7.111, 9.856, 6.562], [3.074, 8.385, 7.877], [3.848, 1.937, 0.619], [9.293, 8.663, 9.745], [3.503, 0.082, 9.198], [4.768, 2.29, 3.449], [9.555, 9.22, 2.016], [3.695, 8.321, 0.087], [6.877, 8.876, 1.74], [0.822, 10.286, 9.319]], "Ta": [[8.232, 9.282, 7.989], [10.21, 5.95, 2.67], [1.125, 0.531, 5.08], [6.039, 10.131, 5.016], [7.815, 3.893, 5.85], [4.36, 2.754, 5.257], [7.756, 3.013, 2.027], [2.818, 6.106, 3.726], [2.854, 3.669, 1.02], [0.371, 1.337, 8.236], [6.859, 5.675, 0.63], [1.795, 9.186, 2.543], [2.397, 9.103, 9.511], [6.657, 0.54, 10.281], [4.844, 8.647, 1.611], [4.536, 4.862, 8.303], [5.801, 6.888, 5.359], [0.393, 2.346, 2.098]], "Ti": [[1.313, 3.598, 5.247], [9.351, 6.607, 5.811], [2.906, 8.695, 6.129], [8.142, 8.313, 2.791], [10.072, 6.981, 9.912], [10.038, 10.075, 0.392], [1.268, 6.024, 7.734], [4.596, 1.033, 2.114], [3.806, 1.885, 9.168], [8.865, 1.401, 4.459], [8.896, 4.231, 9.157]]}}, "run_times": ["melt and quench on the learned potential PET-MAD-S 1.6 (with VASP's single points, to correct its pressure), 5 runs (96 to 103 atoms): 6,305 to 7,083 s each on 4 vCPUs (Intel Xeon).", "r²SCAN+rVV10 relaxation in VASP, 6 runs (96 to 103 atoms): 737 to 2,125 s each on 16 vCPUs (AMD EPYC).", "r²SCAN response to a field in VASP, 4 runs (96 to 103 atoms): 1,374 to 3,543 s each on 16 vCPUs (AMD EPYC, Intel Xeon).", "r²SCAN+rVV10 force constants in VASP, 4 runs (96 to 103 atoms): 608 to 1,209 s each on 16 vCPUs (AMD EPYC).", "r²SCAN+rVV10 elastic constants in VASP, 6 runs (96 to 103 atoms): 835 to 1,328 s each on 16 vCPUs (AMD EPYC, Intel Xeon).", "HSE06 levels in VASP, 4 runs (96 to 103 atoms): 181 to 357 s each on 16 vCPUs (AMD EPYC).", "r²SCAN optical spectrum in VASP, 4 runs (96 to 103 atoms): 520 to 1,040 s each on 16 vCPUs (AMD EPYC).", "r²SCAN response to a field in VASP (again, by damped steps, as the Born charges had missed their sum rule) (103 atoms): 3,662 s on 16 vCPUs (AMD EPYC).", "melt and quench on the learned potential PET-MAD-S 1.6 (96 atoms): 4,000 s on 4 vCPUs (Intel Xeon)."]}